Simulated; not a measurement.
{"formula": "Hf2Pt2GaSb", "space_group": "I-42d", "property": "spin–orbit splittings at the band edges", "method": {"name": "r²SCAN with spin–orbit coupling", "program": "dft", "known_error": "In our tests on 11 semiconductors with no atom heavier than tellurium, r²SCAN's split-off energies were typically 5% under the measured ones (in Carrier and Wei, arXiv:cond-mat/0403409), while its gaps are usually too narrow, and its spin splittings have had only one test against measurement (Sakano et al., arXiv:1205.3005)."}, "notes": ["The bands, and so the gap, were made self-consistent with spin–orbit coupling, with no atom moved.", "Coordinates of k are in the reciprocal axes of the conventional cell.", "The remaining notes are on the crystal's structure and ground state.", "In an intermetallic compound, boride, carbide or silicide of a transition metal, the gap in r²SCAN can be too wide as well as too narrow.", "With spin–orbit coupling a gap in r²SCAN is usually too narrow, so it needn't be nearer the real one than the gap without."], "structure": {"cell": {"a": 6.26, "c": 12.493}, "sites": [["Hf", "8c", 0, 0, 0.2443], ["Pt", "8d", 0.245, 0.25, 0.125], ["Ga", "4a", 0, 0, 0], ["Sb", "4b", 0, 0, 0.5]], "relaxed_in": "r²SCAN", "starting_structure": "a calculated one from the Open Quantum Materials Database"}, "values": {"r²SCAN_gap_without_the_coupling_eV": 1.11, "r²SCAN_gap_with_the_coupling_eV": 0.99, "valence_top_at": "near k = (0.03, 0.03, 0.04)", "conduction_bottom_at": "near k = (0.01, 0.01, 0)", "valence_spin_splitting_meV": 25, "conduction_spin_splitting_meV": 8, "conduction_spin_splitting_coefficient_α_eV_Å": 0.2}, "ground_state": {"method": "r²SCAN", "program": "dft", "energy_above_hull_meV_per_atom": 0, "magnetic_order": "none"}, "notes_on_the_results": {"notes": ["Without the coupling, the valence edge at Γ has three levels within 5.5 meV. With it, the second pair of levels there lies 1.2 meV lower than the first, and the third 491 meV lower. The closest fit to one threefold level has a split-off energy of 490 meV. That doesn't count as a value, since without the coupling another level lies 644 meV lower, and the coupling here may be strong enough to mingle the two.", "Without the coupling, the conduction edge isn't a threefold level that lies clear of the other bands, so it gets no split-off energy.", "Spins at the valence edge: the band's two branches lie 25 meV apart. The edge lies 0.054 Å⁻¹ from Γ, where time reversal makes them meet, and 5.5 meV higher than the band there. At Γ the level is fourfold, or nearly, so no one linear coefficient describes it. In the directions that were tried, a step of 0.004 Å⁻¹ parts the two levels nearest the gap as an α of up to 0.15 eV Å would, which doesn't count.", "Spins at the conduction edge: the band's two branches lie 8.0 meV apart. The edge lies 0.020 Å⁻¹ from Γ, where time reversal makes them meet, and 1.9 meV lower than the band there. Near Γ they part by 2αk, with a linear coefficient α of 0.20 eV Å across [0 0 1] and next to nothing along it. The spins turn the opposite way to k as k goes round the point, in Dresselhaus's pattern. Their component along any one axis makes up at most 50% of their squared length, with each direction of k weighted by its splitting squared. Rashba's pattern makes up 0% of the spins' squared length, with the same weights."]}, "run_times": {"this_property": ["r²SCAN+SOC single point with band energies (12 atoms, 36 k-points, with a search for the band edges over many further k-points): 64 s on 16 vCPUs (AMD EPYC)."]}}